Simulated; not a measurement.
{"formula": "Cu6AgAu5", "space_group": "Cmmm", "property": "Bader charges", "method": {"name": "r²SCAN, with Bader's analysis of the density", "program": "our DFT code", "known_error": "In our tests on over 100 crystals, our DFT code's and VASP's mean charges of an element differed by 0.01 e in the median, and by about 0.3 e at most, in perchlorates, where our DFT code's match a calculation with all the electrons."}, "notes": ["Sites are numbered by element in the order of the structure's list, and are given only where an element's atoms differ by 0.05 e or more.", "A Bader charge is not an oxidation state: in a salt it's usually smaller, and in an alloy it also counts how the atoms share the space.", "Our own script averages the atoms' charges, and gives any maximum of the density on a bond between two like atoms of a non-metal or metalloid to those atoms.", "Electrons between the atoms, as in an electride, count as an atom's unless the density has a maximum there.", "The values leave out spin–orbit coupling."], "structure": {"cell": {"a": 4.058, "b": 12.176, "c": 7.046}, "sites": [["Cu", "4k", 0, 0, 0.2506], ["Cu", "8n", 0, 0.3323, 0.2499], ["Ag", "2b", 0.5, 0, 0], ["Au", "2c", 0.5, 0, 0.5], ["Au", "4i", 0, 0.1651, 0], ["Au", "4j", 0, 0.1662, 0.5]], "relaxed_in": "r²SCAN", "starting_structure": "a calculated one from the Alexandria database"}, "values": {"mean_charges_e": {"Cu": 0.33, "Ag": 0.02, "Au": -0.4}, "charges_of_unlike_sites_e": {"Au1": -0.38, "Au2": -0.44, "Au3": -0.36}, "mean_basin_volumes_Å3": {"Cu": 11.2, "Ag": 15.6, "Au": 18.3}}, "ground_state": {"method": "r²SCAN", "program": "our DFT code", "energy_above_hull_meV_per_atom": 21, "magnetic_order": "none"}, "notes_on_the_results": {"notes": ["The remaining notes are on the crystal's structure and ground state.", "The crystal's relaxation began in space group P2/m with 12 atoms in the primitive cell, and ended within 0.03 Å of the higher symmetry of space group Cmmm."]}, "run_times": {"this_property": ["Our DFT code, r²SCAN single point with Bader charges (12 atoms, 480 k-points): 57 s on 4 vCPUs (Intel Xeon)."]}}